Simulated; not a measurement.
{"formula": "CsHoSiS4", "space_group": "P2_12_12_1", "property": "band gap", "method": {"name": "HSE06, without phonons or spin–orbit coupling", "program": "our DFT code", "known_error": "In our tests on six semiconductors with 4f electrons in the core, HSE06's gap was narrower than the measured one, mostly an edge of absorption, by 0.35 eV on average and by up to 0.6."}, "notes": ["HSE06's band edges were sought on its k-mesh, at points where the ground state's bands lie at or near their edges, and where its own levels pointed to a narrower gap. So a place that symmetry doesn't fix is usually taken from those bands, and is only rough.", "Real 4f levels can lie within the gap, and absorb light below it.", "Coordinates of k are in the reciprocal axes of the conventional cell.", "The remaining notes are on the crystal's structure and ground state.", "Ho is calculated as trivalent, with its 4f electrons held in the core, so their moment and levels are left out. Its PAW file is pslibrary's, regenerated with an added f projector that was set by agreement with VASP."], "structure": {"cell": {"a": 6.283, "b": 6.644, "c": 17.547}, "sites": [["Cs", "4a", -0.0002, 0.0101, 0.0311], ["Ho", "4a", 0.2076, 0.5183, 0.7281], ["Si", "4a", 0.2099, 0.0202, 0.3328], ["S", "4a", 0.0564, 0.5154, 0.0952], ["S", "4a", 0.0648, 0.7469, 0.8533], ["S", "4a", 0.1029, 0.246, 0.8443], ["S", "4a", 0.1072, 0.0756, 0.2198]], "relaxed_in": "r²SCAN+rVV10", "starting_structure": "a measured one from the Crystallography Open Database"}, "values": {"band_gap_eV": 3.95, "gap_type": "indirect", "valence_top_at": "near k = (0.33, 0, 0)", "conduction_bottom_at": "zone-boundary point k = (0.5, 0, 0.5)", "least_direct_gap_eV": 3.98, "least_direct_gap_at": "zone-boundary point k = (0.5, 0, 0.5)"}, "ground_state": {"method": "r²SCAN+rVV10", "program": "our DFT code", "energy_above_hull_meV_per_atom": 0, "band_gap_eV": 3.28, "magnetic_order_without_4f_moments": "none"}, "notes_on_the_results": {"notes": ["At their nearest, the two edges' k-points lie 0.24 Å⁻¹ apart.", "The remaining notes are on the crystal's structure and ground state.", "An estimate puts this formula's other structure higher. It rests on a stored DFT result in our DFT code's r²SCAN, shifted by a fit to the scale of our DFT code's r²SCAN+rVV10. Only the shift depends on a structure that a learned potential relaxed."]}, "run_times": {"this_property": ["Our DFT code, HSE06 single point with band energies (28 atoms, 8 k-points, bands at 6 k-points): 3.7 min on 32 vCPUs (AMD EPYC)."]}}